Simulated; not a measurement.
{"formula": "CoPt6Ga", "space_group": "P4/mmm", "property": "plasma frequency and Fermi velocity", "method": {"name": "r²SCAN", "program": "The DFT code and BoltzTraP2 26.3.1", "known_error": "In our tests on 28 metals, its plasma frequencies missed the measured ones by 13% in the median and were mostly too high, most of all in the magnets Fe and FeSn, at 1.7 and 2.6 times the measured."}, "notes": ["BoltzTraP2 interpolated the bands from 1391 irreducible k-points. The sums over the Fermi surface are at 300 K, without spin–orbit coupling. The plasma frequency is Drude's, unscreened. All electrons are taken to have one mean free path λ, which isn't calculated. Correlations that make electrons heavier are left out.", "These are the figures of the magnetic order that is given, and can change much with that order.", "The remaining notes are on the crystal's structure and ground state.", "r²SCAN puts the magnetic metals Cr, Fe and Co too low in energy beside many of their compounds, so one that has been made can seem unstable, most of all where that element is among its competing phases.", "r²SCAN can give a metal moments that are too large, or that the real one lacks, and can choose the wrong order."], "structure": {"cell": {"a": 3.886, "c": 7.807}, "sites": [["Co", "1a", 0, 0, 0], ["Pt", "1c", 0.5, 0.5, 0], ["Pt", "1d", 0.5, 0.5, 0.5], ["Pt", "4i", 0, 0.5, 0.2468], ["Ga", "1b", 0, 0, 0.5]], "relaxed_in": "r²SCAN", "starting_structure": "a calculated one from the Alexandria database"}, "values": {"plasma_frequency_eV": 4.55, "rms_fermi_velocity_1e5_m_per_s": 3.93, "resistivity_times_mean_free_path_1e-16_ohm_m2": 9.95, "lowest_plasma_frequency_eV": 3.62, "highest_plasma_frequency_eV": 4.96, "resistivity_times_mean_free_path_along_best_axis_1e-16_ohm_m2": 8.56, "resistivity_times_mean_free_path_along_worst_axis_1e-16_ohm_m2": 14.8}, "ground_state": {"method": "r²SCAN", "program": "dft", "energy_above_hull_meV_per_atom": 23, "magnetic_order": "antiferromagnetic"}, "notes_on_the_results": {"notes": ["The plasma frequency is 4.96 eV in the ab plane and 3.62 along c, with a root mean square of 4.55. On their own k-mesh, these sums have 0.76 states per eV and atom at the Fermi level.", "The resistivity times λ is 8.56 × 10⁻¹⁶ Ω m² in the ab plane and 14.8 along c, with a harmonic mean of 9.95."]}, "run_times": {"this_property": ["r²SCAN single point with band energies, 13 runs (16 atoms, 400 k-points, spin-polarised): from 31 s (bands at 38 k-points) to 93 s (bands at 320 k-points) on 16 vCPUs (AMD EPYC), summing to 14 min.", "BoltzTraP2, band interpolation and Boltzmann transport, 5 runs (16 atoms): from 6 s (24 bands, 89 irreducible k-points) to 34 s (24 bands, 1,391 irreducible k-points) on 4 vCPUs (AMD EPYC), summing to 70 s.", "Together these used 3.9 vCPU-hours."]}}